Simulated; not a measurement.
{"formula": "Co3Sn2S2", "space_group": "R-3m", "property": "relaxed structure and ground state", "method": {"name": "r²SCAN+rVV10", "program": "dft", "spin_orbit_shift_from": {"band gap": "r²SCAN+rVV10+SOC", "formation energy": "r²SCAN+rVV10+SOC"}, "in_general": "The crystal is relaxed with density functional theory in a plane-wave PAW code, using r²SCAN+rVV10, with spin. That is r²SCAN, a meta-GGA functional, with the nonlocal rVV10 term for dispersion forces. DFT starts from a learned potential's guess (PET-MAD or PET-OMat) where that lies near the starting structure, and from the starting structure too where the guess goes far. A few collinear magnetic orders are tried wherever a moment survives, and the relaxation keeps the starting symmetry unless such an order lowers it. All this is at 0 K, for perfectly ordered crystals, without zero-point energy, spin–orbit coupling or a Hubbard U.", "caveats": ["The ground state's runs didn't search the filling of the open d or f shell, so a state of lower energy, perhaps with a gap, may have been missed."]}, "structure": {"cell": {"a": 5.334, "c": 12.967}, "sites": [["Co", "9d", 0.5, 0, 0.5], ["Sn", "3a", 0, 0, 0], ["Sn", "3b", 0, 0, 0.5], ["S", "6c", 0, 0, 0.2812]], "relaxed_in": "r²SCAN+rVV10", "starting_structure": "a measured one from the Crystallography Open Database", "before_relaxation": {"space_group": "R-3m", "cell": {"a": 5.357, "c": 13.127}, "sites": [["Co", "9d", 0.5, 0, 0.5], ["Sn", "3a", 0, 0, 0], ["Sn", "3b", 0, 0, 0.5], ["S", "6c", 0, 0, 0.283]]}}, "values": {"volume_Å3_per_atom": 15.22, "density_g_per_cm3": 7.46, "formation_energy_eV_per_atom": -0.326, "cohesive_energy_eV_per_atom": 4.33, "band_gap_eV": 0.0, "formation_energy_with_spin_orbit_eV_per_atom": -0.324, "band_gap_with_spin_orbit_eV": 0.0, "magnetic_order": "ferromagnetic", "net_spin_moment_μB_per_formula_unit": 1.0, "largest_atomic_spin_moment_μB": 0.43}, "measured": ["Measured at an unlisted temperature: a = 5.357 Å and c = 13.127 Å (Solid State Sciences 11, 513, 2009; COD 1528948). The relaxed volume is 2.1% smaller. In the measured cell, the relaxed fractional coordinates put every atom within 0.03 Å of its measured place."], "notes_on_the_results": {"notes": ["Relaxed Co₃Sn₂S₂: space group R-3m, 7 atoms in the primitive cell, 15.22 Å³ per atom, 7.46 g/cm³", "Neighbours: Co has 2 S at 2.14 Å (180° apart), 4 Sn (2 at 2.65 and 2 at 2.67 Å) and 4 Co at 2.67 Å. Sn1 has 6 Co at 2.65 Å and 6 S at 3.15 Å [2 more S at 3.65 Å]. Sn2 has 6 Co at 2.67 Å and 2 S at 2.84 Å. S has 3 Co at 2.14 Å and 4 Sn (1 at 2.84 and 3 at 3.15 Å). The shortest Sn–Sn distance is 3.76 Å.", "Formation energy: −0.326 eV per atom, from ferromagnetic fcc Co (space group Fm-3m, lower in r²SCAN+rVV10 than its usual form), grey Sn (space group Fd-3m) and orthorhombic S₈ (space group Fddd).", "Magnetism: ferromagnetic, with a net moment of 1.00 μB per formula unit (μ₀M = 0.109 T). The moments within atomic spheres, whose radii are about 0.4 of each atom's shortest bond and so grow with it, are Co 0.43 μB.", "This is the lowest state found from nine collinear starts. On the structure relaxed from parallel spins, rougher runs with fewer k-points give the states these energies in meV per Co, by the share of Co–Co pairs that are opposed: parallel, 0; none at 2.67 Å, all at 4.59 Å, none at 4.62 Å and all at 5.31 Å (0.6 μB on Co), +5.6; none at 2.67 Å, none at 4.59 Å, all at 4.62 Å and 1/3 at 5.31 Å (0.6 μB on only 2/3 of the Co), +23; 1/3 at 2.67 Å, 2/3 at 4.59 Å, 2/3 at 4.62 Å and 2/3 at 5.31 Å, +34. With each relaxed and with the full k-points, the best other state lies 5.2 meV per Co higher. The list leaves out further states, from +42 up.", "Band gap (r²SCAN+rVV10): none, as the valence and conduction bands overlap, by at least 0.12 eV. The density of states at the Fermi level, averaged over about 0.1 eV, is 0.26 per eV per atom. Its spin polarisation is 100%, in favour of the majority spin. It is a half-metal: the minority spin has a gap of 0.68 eV, with the Fermi level 0.24 eV above the gap's lower edge.", "Band gap in r²SCAN+rVV10, with spin–orbit coupling: none, as the valence and conduction bands, of both spins together, overlap by at least 0.10 eV. Without it there is none, as they overlap by at least 0.12 eV. The two overlaps come from different k-points, so a change in them needn't all be the coupling's. The coupling lowers the density of states at the Fermi level by 0.01 per eV per atom, to 0.25.", "Spin moments in μB with the coupling (and without it, on the same k-mesh), started from the ground state's own along c: Co 0.43 (0.43), net 1.00 (1.00) per formula unit. Orbital moments aren't counted.", "In r²SCAN+rVV10 the coupling raises the formation energy by 0.002 eV per atom, to −0.324."]}, "run_times": {"this_calculation": ["r²SCAN+rVV10 single point, 5 runs (7 atoms): from 7 s (7×7×7 k-mesh, light settings) to 21 s (432 k-points, spin-polarised, light settings) on 4 vCPUs (Intel Xeon), summing to 75 s.", "r²SCAN+rVV10 single point, 7 runs (spin-polarised): from 9 s (14 atoms, 512 k-points) to 57 s (14 atoms, 200 k-points, light settings) on 16 vCPUs, summing to 3.0 min.", "r²SCAN+rVV10 relaxation, 4 runs (spin-polarised): from 9 s (14 atoms, 196 k-points, 6 steps) to 2.3 min (14 atoms, 200 k-points, 4 steps) on 16 vCPUs, summing to 5.0 min.", "r²SCAN+rVV10 single point, 2 runs (spin-polarised, light settings): 25 s (7 atoms, 7×7×7 k-mesh) and 61 s (14 atoms, 200 k-points) on 16 vCPUs (Intel Xeon).", "r²SCAN+rVV10 single point with band energies, 6 runs (7 atoms, 1,024 k-points, spin-polarised): from 17 s (bands at 689 k-points) to 26 s (bands at 44 k-points) on 16 vCPUs, summing to 2.2 min.", "r²SCAN+rVV10 single point with density of states (7 atoms, 6×6×6 k-mesh, 12×12×12 k-mesh for the density of states, spin-polarised): 25 s on 16 vCPUs (Intel Xeon).", "r²SCAN+rVV10+SOC single point with density of states (7 atoms, 6×6×6 k-mesh, 12×12×12 k-mesh for the density of states): 97 s on 16 vCPUs (Intel Xeon).", "r²SCAN+rVV10+SOC single point with band energies (7 atoms, 6×6×6 k-mesh, bands at 18 k-points): 75 s on 16 vCPUs (Intel Xeon).", "Together these used 4.1 vCPU-hours."]}}